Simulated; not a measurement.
{"material": "amorphous Si₉₀B₁₀ oxynitride with 20% N", "nominal_atomic_percent": {"B": 3.61, "N": 12.79, "O": 51.15, "Si": 32.46}, "how_its_cells_were_made": "The learned potential PET-MAD-S 1.6 cooled 6 melts of about 99 atoms (starting temperature 4200 to 4500 K) at 120 K/ps, with its pressure corrected to DFT's, to 45% of their starting temperature, and then to 300 K in a few ps. VASP, in r²SCAN+rVV10 without spin, then relaxed each glass's atoms and volume at 0 K. Springs kept the hot anions from pairing. So fast a quench leaves more disorder than a real glass has, and the composition may really crystallise or unmix.", "caution": "Some of these results are doubtful; see the notes after them.", "cell": "Number 4 of 6. One cell's values scatter about the glass's.", "atoms_in_the_cell": {"B": 4, "N": 12, "O": 50, "Si": 31}, "structure": {"method": "A learned potential's quench, last relaxed in r²SCAN+rVV10 by our DFT code.", "cubic_cell_side_angstrom": 11.332, "positions_angstrom": {"B": [[7.91, 0.03, 3.08], [4.6, 3.9, 9.9], [8.42, 1.33, 0.79], [0.7, 7.76, 3.87]], "N": [[3.93, 9.49, 2.08], [11.12, 3.79, 6.29], [3.9, 5.81, 7.75], [0.65, 1.87, 10.43], [10.49, 3.21, 1.81], [9.18, 8.15, 2.22], [8.62, 5.33, 0.97], [5.31, 2.72, 10.3], [8.64, 9.57, 0.3], [1.77, 8.12, 3.28], [8.56, 1.03, 2.24], [3.12, 4.01, 9.81]], "O": [[9.69, 2.42, 4.36], [4.62, 7.3, 3.33], [7.39, 1.96, 8.76], [7.78, 10.83, 9.28], [2.66, 6.76, 9.98], [6.84, 0.17, 6.86], [6.57, 6.73, 7.55], [7.29, 10.27, 2.54], [4.97, 8.45, 6.52], [1.28, 10.53, 9.17], [1.25, 5.23, 8.24], [9.38, 6.31, 9.55], [0.33, 7.99, 8.68], [3.3, 9.58, 4.94], [6.62, 6.98, 4.95], [7.94, 3.5, 2.8], [5.45, 4.96, 9.55], [10.6, 4.67, 10.99], [6.4, 8.16, 1.5], [10.75, 7.9, 11.13], [0.03, 0.97, 5.6], [10.36, 10.86, 10.28], [9.33, 10.82, 6.45], [2.84, 7.07, 5.68], [0.28, 1.02, 1.71], [3.1, 1.34, 9.72], [7.99, 4.01, 10.08], [7.87, 0.07, 4.46], [11.22, 9.79, 1.6], [1.81, 10.8, 3.17], [4.22, 7.1, 0.72], [4.58, 0.21, 0.22], [10.94, 5.99, 2.17], [9.27, 8.81, 9.09], [3.62, 9.23, 10.7], [4.65, 5.27, 5.05], [10.85, 7.38, 4.3], [2.61, 8.9, 7.53], [7.48, 9.08, 6.1], [1.64, 2.7, 8.02], [6.26, 5.41, 2.82], [5.14, 7.51, 9.55], [9.54, 1.59, 0.05], [5.36, 0.31, 9.04], [2.38, 4.41, 6.04], [10.87, 0.79, 8.11], [0.38, 9.92, 6.81], [8.73, 5.84, 3.58], [2.07, 10.87, 0.59], [7.27, 1.68, 0.15]], "Si": [[10.3, 4.8, 1.27], [0.19, 0.38, 9.54], [4.6, 1.13, 10.21], [2.68, 5.49, 8.97], [6.45, 7.83, 6.32], [5.35, 6.26, 8.54], [9.03, 5.12, 10.61], [3.58, 10.31, 0.59], [6.84, 0.47, 8.43], [10.32, 7.67, 9.57], [4.82, 8.03, 1.91], [1.2, 4.01, 7.11], [10.81, 2.47, 5.47], [9.86, 6.86, 3.08], [11.02, 2.02, 0.58], [9.23, 2.52, 2.83], [10.83, 11.26, 6.74], [7.8, 5.06, 2.47], [7.76, 9.01, 1.65], [7.05, 2.68, 10.17], [3.89, 7.65, 10.57], [8.95, 10.08, 10.04], [5.54, 6.19, 4.06], [3.4, 8.52, 6.16], [2.09, 2.58, 9.57], [10.1, 8.86, 0.94], [2.75, 9.47, 3.4], [1.16, 9.3, 8.1], [7.84, 10.65, 5.91], [1.0, 10.93, 1.79], [3.45, 5.62, 6.11]]}}, "density": {"method": "The volume that VASP's r²SCAN+rVV10 gave after the learned potential's quench.", "known_error": "It was 4% from the measured density (root mean square) in 45 oxide glasses and dense films.", "g_per_cm3": 2.15}, "thermal_conductivity": {"method": "Calculated by the harmonic theory of Allen and Feldman, in r²SCAN+rVV10 without spin, by our plane-wave PAW DFT code. That relaxed the cell's atoms again at its volume, to 0.003 eV/Å, and found its force constants by perturbation theory, at 500 eV and Γ. They were interpolated to 4×4×4 wavevectors, with the long-ranged forces of the Born charges. A mode's diffusivity sums its couplings to the others by the heat flux, and we gave that sum's delta function a Gaussian's standard deviation of 1.7 meV, which is four spacings of the lower half of the modes. The modes have Bose–Einstein statistics, and the structure is frozen at every temperature. Anharmonicity, the long free paths of sound waves, any electrons' heat and a film's interfaces are left out.", "known_error": "It usually reads low, and it failed its check on films. For about 55 bulk oxide glasses at room temperature, it gave a median 0.8 of the measured value, and 0.65 to 1.1 for eight in ten. About a quarter of those were measured as diffusivities, which we multiplied by our own heat capacities. For 19 oxide and nitride films the median was 0.8 too, but that range was 0.5 to 1.6, and it predicted the changes between one laboratory's films no better than assuming none. In–Zn and In–Ga–Zn oxides read 0.45 to 0.75, and no oxide of Hf or Zr could be checked. Other temperatures are nearly unchecked, and the cold values can be much lower still, as Si₃N₄'s was at 100 K.", "at_300_k_w_per_m_k": 0.817, "along_x_y_and_z_at_300_k_w_per_m_k": [0.794, 0.893, 0.764], "by_temperature_w_per_m_k": {"100 K": 0.38, "150 K": 0.541, "200 K": 0.659, "250 K": 0.748, "300 K": 0.817, "400 K": 0.914, "500 K": 0.976, "600 K": 1.02}}, "dielectric_response": {"method": "Perturbation theory in r²SCAN+rVV10 by our DFT code, on a shifted 2×2×2 mesh, with the ions' part from the harmonic modes at Γ. One soft mode can dominate that part in a cell.", "known_error": "These weren't themselves checked against measurements. In 356 oxide cells both constants were a median 2% above those of a method in VASP, whose static constant erred by about 25% against measured oxides. That one was 1.6 to 1.8 times too high for five of nine films with much La or Zr, and only 0.4 to 0.6 of the four highest measured constants, those of Nb₂O₅, SrTa₂O₆, LaLuO₃ and a bismuth borate.", "electronic_dielectric_constant": 2.29, "static_dielectric_constant": 3.97, "mean_born_charges_e": {"B": 1.96, "N": -1.87, "O": -1.63, "Si": 3.11}}, "notes_on_the_results": {"caution": ["In this cell, as last relaxed in r²SCAN+rVV10 by our DFT code, boron has only two neighbours within 2 Å at 1 of 4 sites. The learned potential's fast quench often leaves such atoms, which a real glass needn't have. In r²SCAN+rVV10, cells with them typically have a harmonic mode at 1,800 to 2,100 cm⁻¹, which cells without them lack."]}, "run_times": ["r²SCAN+rVV10 relaxation, perturbation theory with a field and Allen–Feldman sums in our DFT code (97 atoms): 576 s on 16 vCPUs (AMD EPYC)."]}